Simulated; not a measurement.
{"formula": "Co2NiGe", "space_group": "P4/mmm", "property": "electric field gradients and quadrupole couplings", "method": {"name": "r²SCAN", "program": "our DFT code", "known_error": "In our tests on 74 crystals, none a known magnet or with a U, 83 quadrupole couplings lay typically 10% from the measured ones, but small ones can be far off, and in four salts with nearly degenerate d orbitals Fe's Mössbauer splittings were mostly 1.6 to 3 times too large."}, "notes": ["The gradients are for atoms at rest. Vzz is the tensor's principal value of largest size. A coupling is the size of eQVzz/h, for the isotope's tabulated quadrupole moment Q (Stone, IAEA, INDC(NDS)-0833, 2021).", "The gradient at Ni is less sure than the known error says. In our repeats of gradients over 0.3 × 10²¹ V/m² that passed our other checks, our DFT code's and VASP's sizes differed by over a quarter at 17 of 48 sites of Ni and 12 of 44 of Ir, against 4% of all others.", "The gradients are those of the magnetic state, whose order, uneven filling of the orbitals or slight distortion can give a site a gradient or an asymmetry that the structure's symmetry forbids. Where it makes a site's atoms differ, the largest is given. An NQR line leaves out the hyperfine field of that order, which would split it.", "The remaining notes are on the crystal's structure and ground state.", "r²SCAN puts the magnetic metals Cr, Fe and Co too low in energy beside many of their compounds, so one that has been made can seem unstable, most of all where that element is among its competing phases.", "r²SCAN can give a metal moments that are too large, or that the real one lacks, and can choose the wrong order."], "caution": "Some of these results are doubtful; see the notes after them.", "structure": {"cell": {"a": 3.483, "c": 3.757}, "sites": [["Co", "2e", 0, 0.5, 0.5], ["Ni", "1a", 0, 0, 0], ["Ge", "1c", 0.5, 0.5, 0]], "relaxed_in": "r²SCAN", "starting_structure": "a calculated one from the Alexandria database"}, "values": {"sites": {"Co": {"Vzz_1e21_V_per_m2": 4.96, "asymmetry": 0.12, "Vzz_axis": "at right angles to c", "isotope": "59Co", "quadrupole_coupling_size_MHz": 50.3, "highest_NQR_line_MHz": 10.8}, "Ni": {"Vzz_1e21_V_per_m2": -5.0, "asymmetry": 0.0, "isotope": "61Ni", "quadrupole_coupling_size_MHz": 19.6, "highest_NQR_line_MHz": 9.79}, "Ge": {"Vzz_1e21_V_per_m2": -0.48, "asymmetry": 0.0, "isotope": "73Ge", "quadrupole_coupling_size_MHz": 2.27, "highest_NQR_line_MHz": 0.379}}}, "ground_state": {"method": "r²SCAN", "program": "our DFT code", "energy_above_hull_meV_per_atom": 57, "magnetic_order": "antiferromagnetic"}, "notes_on_the_results": {"notes": ["Among the atoms of Co, Vzz lies along 2 different directions.", "By Löwdin's projections, Co's d orbitals hold 7.79 electrons, and dxy + dx²−y² − (dxz + dyz)/2 − dz² is +0.11, with z along the axis of Vzz. These counts move charge from anions to cations, so they compare only between sites with like neighbours, and to about 0.03 electron. A positive imbalance makes Vzz more positive, but uneven p orbitals, which aren't counted, often outweigh it.", "At Ni and Ge, a coarser mesh of k-points may change the gradient by up to a quarter, or by 0.04 × 10²¹ V/m² where it is small."]}, "run_times": {"this_property": ["Our DFT code, r²SCAN single point with electric field gradients, 2 runs (8 atoms, spin-polarised): 18 s (1,944 k-points) and 21 s (4,332 k-points) on 16 vCPUs (AMD EPYC).", "Our DFT code, r²SCAN single point (8 atoms, 968 k-points, spin-polarised): 77 s on 4 vCPUs (Intel Xeon).", "Together these used 16 vCPU-minutes."]}}